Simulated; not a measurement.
{"series": "CHCHC* → CHCC* + H*, on the clean faces of conductors", "what_changes": "the face", "about": "These values are gathered from the members' own records, and the series may have further members that aren't given here. A pair of members is compared in the methods that have both. The methods disagree on it if two put it in opposite orders, each by more than any stated margin, and it's otherwise too close to tell if one is within that margin. Signs are counted likewise. A percentage is null where the mean size is within the margin. Agreement between methods doesn't show that they're right.", "quantities": [{"quantity": "the reaction's energy, in eV", "methods_and_checks": ["Plane-wave PAW DFT. rev-vdW-DF2 made the structures and vibrations, from starts that learned potentials proposed, and r²SCAN+rVV10, optB88-vdW and RPBE are single points on those structures. optB88-vdW is close kin to rev-vdW-DF2, so their agreement shows little, and RPBE has no dispersion, so it binds large fragments too weakly. A star marks what is adsorbed. Each fragment is alone in its cell on a clean face, where a film that grows is crowded and rough. Energies are electronic, with no zero-point energy unless they say so. Against 9 binding energies of H, O and small molecules on Ru, Rh and Ir, derived from measurements, the mean absolute error was 0.33 eV (29% of the mean size) in rev-vdW-DF2, 0.49 (43%) in r²SCAN+rVV10, 0.33 (29%) in optB88-vdW and 0.29 (25%) in RPBE. In rev-vdW-DF2, all of them were too strong. RPBE's error is mostly that of NH₃ and two alkanes, which it binds too weakly or not at all. In rev-vdW-DF2, 7 differences between them of over 0.2 eV (0.61 on average) were 25% off, and 100% had the right sign. So rev-vdW-DF2 missed our pass mark (0.2 eV and 25%, with differences under 50% off and 85% right in sign). Trends between faces are barely tested. No measured case had a halogen, a precursor or a large ligand, or was on Mo or a compound."], "members": [{"member": "Al₃Ta(110)", "rev-vdW-DF2": 0.34, "r²SCAN+rVV10": 0.27, "optB88-vdW": 0.35, "RPBE": 0.37}, {"member": "Al₃Ti(110)", "rev-vdW-DF2": 0.25, "r²SCAN+rVV10": 0.28, "optB88-vdW": 0.28, "RPBE": 0.27}, {"member": "C49-TiSi₂(021)", "rev-vdW-DF2": 0.44, "r²SCAN+rVV10": 0.39, "optB88-vdW": 0.44, "RPBE": 0.52}, {"member": "ScSi(010)", "rev-vdW-DF2": 0.42, "r²SCAN+rVV10": 0.43, "optB88-vdW": 0.4, "RPBE": 0.47}, {"member": "ZrSi₂(021)", "rev-vdW-DF2": 0.22, "r²SCAN+rVV10": 0.15, "optB88-vdW": 0.23, "RPBE": 0.3}, {"member": "ε-TaN(10-11)", "rev-vdW-DF2": -0.31, "r²SCAN+rVV10": -0.29, "optB88-vdW": -0.45, "RPBE": -0.35}], "agreement": {"margin": 0.05, "all methods but RPBE": {"on_each_member's_sign": {"agree": 6, "disagree": 0}, "on_each_pair's_order": {"agree": 11, "disagree": 0, "too_close_to_tell": 4}}, "all methods": {"on_each_member's_sign": {"agree": 6, "disagree": 0}, "on_each_pair's_order": {"agree": 11, "disagree": 0, "too_close_to_tell": 4}}, "r²SCAN+rVV10 against rev-vdW-DF2": {"on_each_member's_sign": {"agree": 6, "disagree": 0}, "on_each_pair's_order": {"agree": 12, "disagree": 0, "too_close_to_tell": 3}, "mean_difference": -0.0217, "mean_absolute_difference_as_percent_of_the_mean_size": 12.6, "mean_absolute_difference_in_changes_between_members_as_percent_of_their_mean_size": 18.7}, "optB88-vdW against rev-vdW-DF2": {"on_each_member's_sign": {"agree": 6, "disagree": 0}, "on_each_pair's_order": {"agree": 12, "disagree": 0, "too_close_to_tell": 3}, "mean_difference": -0.0183, "mean_absolute_difference_as_percent_of_the_mean_size": 10.6, "mean_absolute_difference_in_changes_between_members_as_percent_of_their_mean_size": 21.4}, "RPBE against rev-vdW-DF2": {"on_each_member's_sign": {"agree": 6, "disagree": 0}, "on_each_pair's_order": {"agree": 13, "disagree": 0, "too_close_to_tell": 2}, "mean_difference": 0.0367, "mean_absolute_difference_as_percent_of_the_mean_size": 15.2, "mean_absolute_difference_in_changes_between_members_as_percent_of_their_mean_size": 18.0}}}, {"quantity": "the barrier, as the rise from the reactants to the highest of them, the top and the products, in eV", "methods_and_checks": ["Plane-wave PAW DFT. rev-vdW-DF2 made the structures and vibrations, from starts that learned potentials proposed, and r²SCAN+rVV10, optB88-vdW and RPBE are single points on those structures. optB88-vdW is close kin to rev-vdW-DF2, so their agreement shows little, and RPBE has no dispersion, so it binds large fragments too weakly. A star marks what is adsorbed. Each fragment is alone in its cell on a clean face, where a film that grows is crowded and rough. Energies are electronic, with no zero-point energy unless they say so. Against 15 barriers of small molecules on Ru, Rh, Ir and NiAl, derived from measurements (three are those of functionals that match molecular beams, one of them RPBE), the mean absolute error was 0.41 eV (46% of the mean size) in rev-vdW-DF2, 0.50 (55%) in r²SCAN+rVV10, 0.35 (39%) in optB88-vdW and 0.16 (18%) in RPBE. On average rev-vdW-DF2 put the 7 from the gas 0.56 eV (77%) too low, the 5 splittings on the surface 0.29 eV (31%) too low and the 3 recombinations 0.28 eV (22%) too high. In rev-vdW-DF2, 29 differences between them of over 0.2 eV (0.87 on average) were 58% off, and 86% had the right sign. So rev-vdW-DF2 missed our pass mark (0.2 eV and 25%, with differences under 50% off and 85% right in sign). RPBE met it. Trends between faces are barely tested. No measured case had a halogen, a precursor or a large ligand, or was on Mo or a silicide."], "members": [{"member": "Al₃Ta(110)", "rev-vdW-DF2": 1.61, "r²SCAN+rVV10": 1.68, "optB88-vdW": 1.65, "RPBE": 1.72}, {"member": "Al₃Ti(110)", "note": "The saddle's mode hardly changes the reacting C–H distance, so it's mainly another motion, such as a turn, a slide or an approach to the slab. The top moves an atom of the slab by 0.82 Å, so it doesn't simply lie on the face as that was cut.", "rev-vdW-DF2": 1.2, "r²SCAN+rVV10": 1.38, "optB88-vdW": 1.21, "RPBE": 1.22}, {"member": "C49-TiSi₂(021)", "rev-vdW-DF2": 1.53, "r²SCAN+rVV10": 1.6, "optB88-vdW": 1.59, "RPBE": 1.63}, {"member": "ScSi(010)", "rev-vdW-DF2": 1.61, "r²SCAN+rVV10": 1.72, "optB88-vdW": 1.65, "RPBE": 1.73}, {"member": "ZrSi₂(021)", "rev-vdW-DF2": 1.46, "r²SCAN+rVV10": 1.52, "optB88-vdW": 1.52, "RPBE": 1.57}, {"member": "ε-TaN(10-11)", "rev-vdW-DF2": 1.71, "r²SCAN+rVV10": 1.85, "optB88-vdW": 1.59, "RPBE": 1.66}], "agreement": {"margin": 0.05, "all methods but RPBE": {"on_each_member's_sign": {"agree": 6, "disagree": 0}, "on_each_pair's_order": {"agree": 11, "disagree": 2, "too_close_to_tell": 2}}, "all methods": {"on_each_member's_sign": {"agree": 6, "disagree": 0}, "on_each_pair's_order": {"agree": 11, "disagree": 2, "too_close_to_tell": 2}}, "r²SCAN+rVV10 against rev-vdW-DF2": {"on_each_member's_sign": {"agree": 6, "disagree": 0}, "on_each_pair's_order": {"agree": 14, "disagree": 0, "too_close_to_tell": 1}, "mean_difference": 0.105, "mean_absolute_difference_as_percent_of_the_mean_size": 6.9, "mean_absolute_difference_in_changes_between_members_as_percent_of_their_mean_size": 27.6}, "optB88-vdW against rev-vdW-DF2": {"on_each_member's_sign": {"agree": 6, "disagree": 0}, "on_each_pair's_order": {"agree": 11, "disagree": 2, "too_close_to_tell": 2}, "mean_difference": 0.015, "mean_absolute_difference_as_percent_of_the_mean_size": 3.6, "mean_absolute_difference_in_changes_between_members_as_percent_of_their_mean_size": 34.1}, "RPBE against rev-vdW-DF2": {"on_each_member's_sign": {"agree": 6, "disagree": 0}, "on_each_pair's_order": {"agree": 11, "disagree": 2, "too_close_to_tell": 2}, "mean_difference": 0.0683, "mean_absolute_difference_as_percent_of_the_mean_size": 5.6, "mean_absolute_difference_in_changes_between_members_as_percent_of_their_mean_size": 36.7}}}]}